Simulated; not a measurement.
{"formula": "CaYAgTe3", "space_group": "Cmcm", "property": "band gap", "method": {"name": "HSE06, without phonons or spin–orbit coupling, but for the values that name the coupling", "program": "dft", "known_error": "In our tests on 80 compounds of Cu or Ag, HSE06 missed the measured gap by 0.35 eV on average, and was usually too narrow."}, "notes": ["HSE06's band edges were sought on its k-mesh, at points where the ground state's bands lie at or near their edges, and where its own levels pointed to a narrower gap. So a place that symmetry doesn't fix is usually taken from those bands, and is only rough.", "The change that spin–orbit coupling makes to the gap is from HSE06 made self-consistent with it.", "Coordinates of k are in the reciprocal axes of the conventional cell."], "values": {"band_gap_eV": 1.33, "gap_type": "indirect", "valence_top_at": "Γ", "conduction_bottom_at": "zone-boundary point k = (0, 1, 0)", "least_direct_gap_eV": 1.61, "least_direct_gap_at": "near k = (0, 0.67, 0)", "band_gap_with_spin_orbit_eV": 1.1, "least_direct_gap_with_spin_orbit_eV": 1.37}, "structure": {"cell": {"a": 4.303, "b": 14.41, "c": 11.321}, "sites": [["Ag", "4c", 0, 0.4754, 0.25], ["Ca", "4c", 0, 0.7655, 0.25], ["Y", "4a", 0, 0, 0], ["Te", "4c", 0, 0.099, 0.25], ["Te", "8f", 0, 0.3542, 0.0611]], "relaxed_in": "r²SCAN+rVV10", "starting_structure": "a calculated one from the Alexandria database"}, "ground_state": {"method": "r²SCAN+rVV10", "program": "dft", "energy_above_hull_meV_per_atom": 27, "band_gap_eV": 0.99, "band_gap_with_spin_orbit_eV": 0.79, "magnetic_order": "none"}, "run_times": {"this_property": ["HSE06 single point with band energies, 2 runs (12 atoms): 12 s (12 k-points, bands at 1 k-point) and 38 s (81 k-points, bands at 6 k-points) on 16 vCPUs (AMD EPYC).", "HSE06+SOC single point with band energies (12 atoms, 12 k-points, bands at 1 k-point): 42 s on 32 vCPUs (AMD EPYC).", "Together these used 36 vCPU-minutes."]}}